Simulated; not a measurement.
{"formula": "Cd3ZnS4", "space_group": "P-43m", "property": "relaxed structure and formation energy", "method": {"name": "r²SCAN", "program": "dft", "known_error": "On compounds other than oxides and halides in our tests, it missed measured formation enthalpies by 0.06 eV per atom and volumes by 1.6% on average. Its competing phases and elements may have used any of our builds. Put on one zero, their energies agreed within 0.13 meV per atom in nine of ten, but about one magnetic run in fifty ended in another state."}, "notes": ["A learned potential took the relaxation's first steps, and DFT finished it. No distortion of lower symmetry was looked for, except any that an order of spins or orbitals brings, so the crystal may be unstable against one.", "The hull is built from a list of measured and predicted phases of these elements, in the same method. Most of those were relaxed by a learned potential and then loosely by DFT, which in a few left the potential's cell as it was.", "The formation energy is relative to hcp Cd, hcp Zn and orthorhombic S₈.", "Our list of phases has no other structure of this formula, so none was compared.", "The relaxed crystal is itself among the listed phases, one from the Materials Project.", "The gap in r²SCAN is typically 20 to 30% too narrow, by our tests."], "values": {"formation_energy_eV_per_atom": -0.839, "energy_above_hull_meV_per_atom": 13, "cohesive_energy_eV_per_atom": 2.9, "band_gap_eV": 1.74, "gap_is_direct": true, "least_direct_gap_eV": 1.74, "density_g_per_cm3": 4.63, "volume_Å3_per_atom": 23.8, "magnetic_order": "none", "dimensions_of_bonding": 3, "is_polar": false, "nearest_neighbours_Å": {"Zn–S": 2.36, "Cd–S": 2.54}, "neighbours": {"Cd": "4 S at 2.54 Å [CdS₄ tetrahedron, angles 107 to 115°]", "Zn": "4 S at 2.36 Å [ZnS₄ tetrahedron]", "S": "1 Zn at 2.36 Å and 3 Cd at 2.54 Å"}, "lowest_mixture_of_other_formulas": [{"formula": "CdS", "space_group": "P6_3mc", "share_of_atoms": 0.75, "formation_energy_eV_per_atom": -0.81, "structure_is_from": "the Materials Project"}, {"formula": "ZnS", "space_group": "F-43m", "share_of_atoms": 0.25, "formation_energy_eV_per_atom": -0.982, "structure_is_from": "the Materials Project"}], "energy_above_that_mixture_meV_per_atom": 13}, "structure": {"cell": {"a": 5.753}, "sites": [["Cd", "3c", 0, 0.5, 0.5], ["Zn", "1a", 0, 0, 0], ["S", "4e", 0.2365, 0.2365, 0.2365]], "relaxed_in": "r²SCAN", "before_relaxation": {"source": "a calculated one from the Materials Project", "space_group": "P-43m", "cell": {"a": 5.76}, "sites": [["Cd", "3c", 0, 0.5, 0.5], ["Zn", "1a", 0, 0, 0], ["S", "4e", 0.2364, 0.2364, 0.2364]]}}, "notes_on_the_results": {"notes": ["Through its 4 S, Cd shares corners with 8 Cd (Cd–S–Cd 106°) and 4 Zn. Through its 4 S, Zn shares corners with 12 Cd.", "No moments survive from a start with parallel spins.", "The band gap is direct, at Γ."]}, "run_times": {"relaxation_and_ground_state": ["r²SCAN single point, 2 runs (8 atoms): 5 s (54 k-points, spin-polarised) and 7 s (256 k-points) on 4 vCPUs (AMD EPYC 9R45).", "r²SCAN relaxation (8 atoms, 54 k-points, 4 steps): 9 s on 4 vCPUs (Intel Xeon Platinum 8488C).", "r²SCAN single point with band energies, 2 runs (8 atoms, 54 k-points): 5 s (bands at 3 k-points) and 9 s (bands at 36 k-points) on 4 vCPUs (AMD EPYC).", "Together these used 2.3 vCPU-minutes."]}}